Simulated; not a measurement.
{"formula": "C16H10O6", "space_group": "P2_1/c", "property": "orbital make-up of the electronic states", "method": {"name": "r²SCAN+rVV10, with Löwdin's projections of the states", "program": "our DFT code", "known_error": "In our tests on 61 crystals, our DFT code and VASP agreed within 0.05 eV on a centre and 1 point on a share nine times in ten, but another choice of orbitals often changes a share by 10 to 60% of itself, and typically moves a centre by 0.1 eV, or by 0.3 for an early metal's d and 0.7 for a metal's p."}, "notes": ["Our DFT code projects the states on free atoms' orbitals, made orthogonal by Löwdin's method, and our own script averages over energy, so counts and shares are approximate.", "A shell's centre is the mean energy of the middle 80% of its filled states, over all its element's atoms, and its marks are the means around their 10% and 90% points. Its count includes its share of the bonds, so a formally empty shell has one too.", "What a shell has below the lowest energy that is counted, as in the 2s bands of N, O and F, is left out, so its count can be short.", "Energies are from the valence-band top, and states are counted down to −12 eV. A shell may have gaps between its marks, so its centre is a mean and needn't be a level. Weight in a distant band can pull a mark far out, and the centre too.", "The shares of the highest filled and the lowest empty state are means over any states that are degenerate with them. Those within 0.3 eV can differ, since a flatter band nearby can outweigh that state.", "The rest of the states lies in shells that aren't named, such as most elements' outer s, or in no orbital, as between the atoms.", "The remaining notes are on the crystal's structure and ground state.", "In a crystal of molecules, the gap in r²SCAN+rVV10 was typically 35 to 45% narrower than by G₀W₀ in our tests."], "values": {"filled_shells": {"C 2p": {"electrons_per_atom": 2.6, "centre_eV": -4.36, "lower_mark_eV": -9.2, "upper_mark_eV": -0.4}, "H 1s": {"electrons_per_atom": 0.6, "centre_eV": -5.27, "lower_mark_eV": -9.4, "upper_mark_eV": -2.4}, "O 2p": {"electrons_per_atom": 4.6, "centre_eV": -3.58, "lower_mark_eV": -8.3, "upper_mark_eV": -0.8}}, "shares_within_0.3_eV_of_the_valence_band_top_percent": {"C 2p": 87, "O 2p": 12, "the rest": 1}, "shares_within_0.3_eV_of_the_conduction_band_bottom_percent": {"C 2p": 77, "O 2p": 18, "the rest": 4}, "shares_of_the_highest_filled_state_percent": {"C 2p": 84, "O 2p": 15, "the rest": 1}, "shares_of_the_lowest_empty_state_percent": {"C 2p": 77, "O 2p": 18, "H 1s": 1, "the rest": 4}}, "structure": {"cell": {"a": 7.824, "b": 7.948, "c": 10.552, "beta": 111.52}, "sites": [["C", "4e", 0.0122, 0.0435, 0.4383], ["C", "4e", 0.1248, 0.681, 0.1244], ["C", "4e", 0.143, 0.6623, 0.574], ["C", "4e", 0.1898, 0.0397, 0.7759], ["C", "4e", 0.2405, 0.6314, 0.2532], ["C", "4e", 0.2773, 0.5552, 0.659], ["C", "4e", 0.3754, 0.7365, 0.3389], ["C", "4e", 0.3914, 0.6043, 0.7899], ["H", "4e", 0.0559, 0.6245, 0.4722], ["H", "4e", 0.2049, 0.1836, 0.4199], ["H", "4e", 0.2936, 0.0691, 0.1225], ["H", "4e", 0.4626, 0.6955, 0.44], ["H", "4e", 0.4937, 0.5177, 0.8538], ["O", "4e", 0.0405, 0.0879, 0.6695], ["O", "4e", 0.1919, 0.0854, 0.4731], ["O", "4e", 0.2638, 0.1318, 0.8729]], "relaxed_in": "r²SCAN+rVV10", "starting_structure": "a measured one from the Crystallography Open Database"}, "ground_state": {"method": "r²SCAN+rVV10", "program": "our DFT code", "energy_above_hull_meV_per_atom": 217, "magnetic_order": "none"}, "notes_on_the_results": {"notes": ["The remaining notes are on the crystal's structure and ground state.", "Its volume ends 6% smaller than in the measured structure from which it began. The calculation leaves out thermal and zero-point expansion."]}, "run_times": {"this_property": ["Our DFT code, r²SCAN+rVV10 single point with density of states (64 atoms, 48 k-points, 336-point k-mesh for the density of states): 1.9 min on 16 vCPUs (AMD EPYC)."]}}